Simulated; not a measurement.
{"formula": "InSb", "space_group": "F-43m", "property": "the electronic and static permittivities, Born charges and optical vibrations at Γ", "method": {"name": "the dielectric response, starting from the crystal as relaxed in r²SCAN+D3", "program": "our DFT code", "as_run": ["Our DFT code calculated the response to a field and the vibrations at Γ by perturbation theory in r²SCAN+D3, for the relaxed crystal. The k-mesh may be coarse for the vibrations. It wasn't refined further, since a small error in their forces would change the static permittivity by under 4%."], "in_general": "Perturbation theory gives the electronic permittivity and, except in most magnets, the Born charges. Where it can't take the ground state's functional, another stands in. Harmonic vibrations give the ions' part. Against measurements, r²SCAN's electronic permittivity was typically 5% off (HSE06's 2%), at worst 31% high or 66% low, and the top frequency 3%. Across 120 crystals, r²SCAN's static permittivity was typically 4% off below 20, and 21% above. Our DFT code gives the electrons' response and force constants. A repeat uses VASP. Our own scripts take slopes where runs give only forces or Berry phases, impose symmetry and sum rules, find the modes, and apply Gonze and Lee's formulas.", "caveats": ["In our tests r²SCAN's ε∞ was 7% above measurement in GaAs, but 29% in Cu₂O, whose band edge has d states."]}, "caution": "Some of these results are doubtful; see the notes after them.", "values": {"electronic_permittivity": null, "static_permittivity": null, "refractive_index": null, "birefringence": null, "lowest_optical_vibration_at_Γ_in_cm⁻¹": null, "highest_vibration_at_Γ_without_the_longitudinal_shift_in_cm⁻¹": null, "highest_vibration_at_Γ_with_the_longitudinal_shift_in_cm⁻¹": null}, "structure": {"cell": {"a": 6.522}, "sites": [["In", "4a", 0, 0, 0], ["Sb", "4c", 0.25, 0.25, 0.25]], "relaxed_in": "r²SCAN+D3", "starting_structure": "a measured one from the Crystallography Open Database"}, "notes_on_the_results": {"notes": ["Our DFT code calculated the response to a field and the vibrations at Γ by perturbation theory in r²SCAN+D3, for the relaxed crystal. The k-mesh may be coarse for the vibrations. It wasn't refined further, since a small error in their forces would change the static permittivity by under 4%.", "This tool's values are printed only as calculated, and are too unsure to count as results. In r²SCAN+D3 the least direct gap is only 0.12 eV, which is under the limit that we set for relying on the response to a field.", "Electronic permittivity ε∞, with the ions held: 16.34. Well below the gap and above the vibrations, the mean gives a refractive index of 4.042. In r²SCAN+D3, whose gaps are usually too narrow, the least direct gap is only 0.12 eV, so the index and the figures that follow from it may be too large. In our tests r²SCAN's ε∞ was 7% above measurement in GaAs, but 29% in Cu₂O, whose band edge has d states.", "Born charges in e, as means over directions: In +2.29, Sb −2.29.", "Static permittivity, with the ions free and the cell held: 18.3. The ions' part comes from the vibration at 178 cm⁻¹, whose kinetic energy is 51% In and 49% Sb.", "Optical vibrations at Γ, without the longitudinal shift, in cm⁻¹: 178* (×3). Those marked * are infrared-active. With the field that a long polar wave brings, the highest frequency in any direction is 188 cm⁻¹."], "on_the_method": {"caveats": ["This tool's values are printed only as calculated, and are too unsure to count as results.", "In r²SCAN+D3, whose gaps are usually too narrow, the least direct gap is only 0.12 eV, so the index and the figures that follow from it may be too large."]}}, "run_times": {"this_calculation": ["Our DFT code, r²SCAN+D3 DFPT Γ-point phonons, permittivity and Born charges with their ground state (2 atoms, 8×8×8 k-mesh, 10×10×10 non-uniform k-mesh for the field's response in a reduced basis): 93 s on 4 vCPUs (Intel Xeon)."]}}